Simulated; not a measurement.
{"formula": "GeP", "space_group": "I4mm", "property": "surface energy and work function", "of": {"face": "(1 1 0)", "termination": "GeP, with GeP at 2.50 Å beneath it as cut"}, "method": {"name": "r²SCAN on a slab", "program": "dft", "known_error": "In our r²SCAN tests, work functions were 0.2 eV too low on average and up to 0.7 (37 faces of 16 crystals), and five elements' mean surface energies within 21% of measurement; compounds' are untested."}, "notes": ["The surface stress is rough: in our test on one face of a metal, it went from 0.8 to 1.9 N/m with the mesh and the thickness.", "The cut breaks 14.0 Ge–P (2.55 Å) bonds per nm², for the two new faces together.", "The slab is bare and stoichiometric. A learned potential (PET-OMat) chose its cut and starting positions, from which r²SCAN relaxed it. A reconstruction may have been missed, and no other thickness was tried.", "The remaining notes are on the crystal's structure and ground state.", "A real form can lie above another if it is made at high pressure or temperature. DFT can also misrank two forms, as r²SCAN puts rutile above anatase, and hcp Co above bcc."], "structure": {"cell": {"a": 3.538, "c": 5.714}, "sites": [["Ge", "2a", 0, 0, 0], ["P", "2a", 0, 0, 0.4169]], "relaxed_in": "r²SCAN", "starting_structure": "a calculated one from the Materials Project", "slab": {"atoms": 12, "thickness_A": 15.0, "surface_cell": {"a": 3.8, "b": 3.8, "gamma": 97.6}}}, "values": {"surface_energy_J_per_m2": 0.56, "work_function_eV": 4.48, "tensile_surface_stress_averaged_over_directions_N_per_m": 0.5, "outer_atoms_move_out_from_slab_middle_A": {"P": 0.01, "Ge": -0.13}}, "ground_state": {"method": "r²SCAN", "program": "dft", "energy_above_hull_meV_per_atom": 102, "magnetic_order": "none"}, "notes_on_the_results": {"notes": ["The remaining notes are on the crystal's structure and ground state.", "The crystal lies 102 meV per atom above another structure of this formula, a measured one (COD 1562070) in space group C2/m, whose strongest bonds, judged by their lengths, form layers."]}, "run_times": {"this_property": ["The learned potential PET-OMat, first guess at the structure, which DFT may not use (2 atoms): 7 s on 4 vCPUs (AMD EPYC).", "The learned potential PET-OMat, screening and relaxations of candidate slabs, 3 runs (at most 112 atoms): from 14 s (1 face) to 1.7 min (12 faces) on 16 vCPUs, summing to 2.5 min.", "r²SCAN relaxation in a fixed cell, 3 runs (cell with vacuum): from 11 s (10 atoms, 121 k-points, 4 steps) to 29 s (18 atoms, 77 k-points, 4 steps) on 16 vCPUs (AMD EPYC), summing to 56 s.", "r²SCAN single point, 4 runs: from 7 s (10 atoms, 256 k-points, cell with vacuum) to 67 s (18 atoms, 160 k-points, cell with vacuum) on 16 vCPUs, summing to 1.7 min.", "r²SCAN single point, 2 runs (2 atoms): 26 s (5,850 k-points) and 53 s (5,632 k-points) on 4 vCPUs (AMD EPYC).", "Together these used 88 vCPU-minutes.", "These runs were for 3 cuts of its faces together."]}}